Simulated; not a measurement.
{"formula": "Ca6TiO8", "space_group": "Fm-3m", "property": "Seebeck coefficient against doping and temperature", "of": {"carriers": "electrons"}, "method": {"name": "Boltzmann equation at a constant relaxation time, on HSE06's bands with spin–orbit coupling, as our own script fitted them to its levels and r²SCAN's", "program": "The DFT code and BoltzTraP2 26.3.1"}, "notes": ["BoltzTraP2 interpolated the bands from 29 k-points that symmetry leaves distinct, and misses further points near the edges by about 2 meV.", "Each mass is that of one parabolic band with as many electrons and the same conductivity or Seebeck coefficient.", "While one sign of carrier conducts, the coefficient depends on how the relaxation time changes with energy, and not on its length. The second set of values has scattering in proportion to the density of states, which in doped crystals missed measurements by more, nearly always falling short, and sometimes had the wrong sign.", "Doping only moves the Fermi level in the static crystal's bands, which is crude at 10²¹ per cm³. Phonon drag and polarons are left out, and whether the crystal can be so doped or so heated isn't calculated.", "The remaining notes are on the crystal's structure and ground state.", "In a wide-gap oxide of Ti, V, Nb, Ta, Mo or W, the gap in r²SCAN is typically 0 to 15% below the measured edge of absorption, by our tests."], "caution": "Some of these results are doubtful; see the notes after them.", "structure": {"cell": {"a": 9.416}, "sites": [["Ca", "24d", 0, 0.25, 0.25], ["Ti", "4a", 0, 0, 0], ["O", "8c", 0.25, 0.25, 0.25], ["O", "24e", 0.2131, 0, 0]], "relaxed_in": "r²SCAN", "starting_structure": "a calculated one from the Alexandria database"}, "values": {"net_doping_per_cm3": [1e+18, 1e+19, 1e+20, 1e+21], "seebeck_coefficient_microvolt_per_K": {"300 K": [-652, -455, -262, -102], "600 K": [-750, -552, -356, -171], "900 K": [-798, -600, -402, -209]}, "seebeck_coefficient_with_scattering_by_density_of_states_microvolt_per_K": {"300 K": [-579, -382, -195, -48], "600 K": [-678, -480, -284, -103], "900 K": [-734, -535, -338, -147]}, "conductivity_over_relaxation_time_1e18_per_ohm_m_s": {"300 K": [0.014, 0.14, 1.4, 12], "600 K": [0.011, 0.11, 1.1, 9.9], "900 K": [0.0085, 0.085, 0.84, 7.6]}, "fermi_level_above_the_conduction_band_bottom_eV": {"300 K": [-0.13, -0.07, 0.0, 0.09], "600 K": [-0.32, -0.21, -0.08, 0.06], "900 K": [-0.55, -0.37, -0.19, 0.0]}, "conductivity_mass_in_electron_masses": {"300 K": [2.0, 2.0, 2.0, 2.3], "600 K": [2.5, 2.5, 2.5, 2.9], "900 K": [3.3, 3.3, 3.4, 3.7]}, "seebeck_mass_in_electron_masses": {"300 K": [3.4, 3.4, 3.5, 3.7], "600 K": [3.7, 3.7, 3.7, 3.7], "900 K": [3.5, 3.5, 3.5, 3.5]}, "highest_power_factor_over_relaxation_time_1e10_W_per_m_K2_s": {"300 K": 14, "600 K": 29, "900 K": 33}, "doping_at_that_power_factor_per_cm3": {"300 K": 5e+20, "600 K": 1e+21, "900 K": 1e+21}, "seebeck_coefficient_at_that_power_factor_microvolt_per_K": {"300 K": -141, "600 K": -171, "900 K": -209}, "gap_of_these_bands_eV": 5.18}, "ground_state": {"method": "r²SCAN", "program": "dft", "energy_above_hull_meV_per_atom": 15, "magnetic_order": "none"}, "notes_on_the_results": {"notes": ["The bands are r²SCAN's, corrected by a fit to HSE06's own levels at 30 k-points. Near the edges the fit misses a point that is left out of it by about 2 meV, on average.", "The bands have a gap of 5.18 eV, against a gap of 3.96 eV in r²SCAN with spin–orbit coupling.", "Within 0.3 eV of their bottom, the conduction bands have minima at Γ (one valley, shared by 2 bands) and at Γ (one valley, 0.02 eV higher).", "The highest power factor is sought among the dopings of 10¹⁷ to 10²¹ per cm³ that give the coefficient the carriers' own sign, and leave the Fermi level within 0.5 eV of the gap. At 600 and 900 K it is still rising at one of those limits."], "on_the_method": {"known_error": "In our only tests with gaps over 1 eV in r²SCAN, on three oxides and TiCoSb, whose gaps reach 2.2 eV, it fell short of all 14 measured coefficients, typically by a third."}}, "run_times": {"this_property": ["r²SCAN+SOC single point with band energies, 2 runs (15 atoms, 4×4×4 k-mesh): 13 s (bands at 16 k-points) and 38 s (bands at 33 k-points) on 16 vCPUs (AMD EPYC).", "r²SCAN+SOC single point with band energies (15 atoms, 4×4×4 k-mesh, bands at 3 k-points): 24 s on 4 vCPUs (AMD EPYC).", "Gaussian-process model of a hybrid's correction to the bands, 3 runs: 2 s each on 4 vCPUs (AMD EPYC), summing to 6 s.", "HSE06+SOC single point with band energies, 2 runs (15 atoms, 16 k-points, light settings): 90 s (bands at 9 k-points) and 3.3 min (bands at 18 k-points) on 16 vCPUs (AMD EPYC).", "BoltzTraP2, band interpolation and Boltzmann transport (15 atoms, 16 bands, 29 irreducible k-points): 12 s on 4 vCPUs (AMD EPYC).", "BoltzTraP2, band interpolation and search for valleys (15 atoms, 16 bands, 29 irreducible k-points): 5 s on 4 vCPUs (AMD EPYC).", "Together these used 93 vCPU-minutes."]}}